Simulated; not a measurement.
{"formula": "Co5Zn2GeB2", "space_group": "P4/mbm", "property": "magnetic ground state among collinear orders", "method": {"name": "r²SCAN", "program": "dft", "known_error": "On metals of V to Ni other than oxides and halides in our tests, it told rightly whether a magnet has a net moment or is an antiferromagnet in 82 of 96, made strong magnets' net moments 14% too large on average, and gave moments to 13 of 22 that have no magnetic order. Its competing phases and elements may have used any of our builds. Put on one zero, their energies agreed within 0.13 meV per atom in nine of ten, but about one magnetic run in fifty ended in another state."}, "notes": ["The moments are spins alone, and a site's is that within a sphere whose radius is about 0.4 of its atom's shortest bond.", "A label such as Co2 counts that element's sites, in the structure's order.", "r²SCAN puts the magnetic metals Cr, Fe and Co too low in energy beside many of their compounds, so one that has been made can seem unstable, most of all where that element is among its competing phases.", "Plain r²SCAN's moments in the antiferromagnetic metals that we tested were about right where the measured ones are large, but 1 to 2 μB too high where those are about 2 μB or less. Plain r²SCAN also gives moments, small or large, to many metals that have no magnetic order."], "caution": "Some of these results are doubtful; see the notes after them.", "values": {"magnetic_order": "antiferromagnetic", "kind_of_order_is_decided_in_this_method": false, "net_moment_μB_per_formula_unit": 0.0, "site_moments_μB": {"Co2": [0.35, -0.35]}, "list_of_orders": [{"order": "the ground state's order (spins opposed in all of the Co2–Co2 pairs at 2.60 Å and none at 3.93 Å)", "energy_meV_per_magnetic_atom": -1.2}, {"order": "no moments", "energy_meV_per_magnetic_atom": 0}]}, "structure": {"cell": {"a": 8.637, "c": 2.71}, "sites": [["Co", "2c", 0, 0.5, 0.5], ["Co", "8j", 0.0718, 0.2156, 0.5], ["Zn", "4g", 0.1752, 0.6752, 0], ["Ge", "2a", 0, 0, 0], ["B", "4g", 0.3763, 0.8763, 0]], "relaxed_in": "r²SCAN", "starting_structure": "a calculated one from the Alexandria database"}, "ground_state": {"method": "r²SCAN", "program": "dft", "energy_above_hull_meV_per_atom": 53}, "notes_on_the_results": {"notes": ["By their coarse meshes of k-points, the list's energies can be several meV off.", "The magnetic order is undecided, since the lowest states are too close to rank with confidence. The values are for one of them. Spins are opposed in all of the Co2–Co2 pairs at 2.60 Å and in none at 2.71 Å. DFT often gives a metal weak moments that the real one lacks, so this one's may not be real.", "This is the lowest state found from 76 collinear starts. The list's distances and energies, per magnetic atom, are from rougher runs with fewer k-points, on the structure relaxed from parallel spins. With the two compared states relaxed and with the full k-points, this state lies 1.8 meV per magnetic atom below the state without moments. The atoms that count as magnetic here are 4/5 of the Co."]}}